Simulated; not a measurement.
{"what": "The least recoil energy that knocks Cl off a surface, as in sputtering and in the ion step of plasma atomic layer etching", "surface": "amorphous HfO₂ with 6.7 OH per nm², then modified (added HCl: 8 in the cell, or 6.7 per nm²)", "kick": "It's given to the Cl atom, along the outward normal.", "series": "Other records change the material, its ending, the modifier, its coverage, the kicked atoms or the angle.", "method": "Born–Oppenheimer molecular dynamics in plane-wave PAW DFT, with r²SCAN in VASP, a cutoff of 400 eV and no dipole correction. It has Γ alone, Gaussian smearing of 0.08 eV, whose free energy it follows, and the PAW files Cl, H, Hf_pv and O.", "search": "The kicked atoms are given one common velocity, and the rest start still, at 0 K. Velocity Verlet moves them on VASP's forces, with no thermostat and a time step that keeps each move under about 0.1 Å. As bonds stretch, the electrons are solved again from spin-polarised starts, and a lower state is taken. A trial near the threshold then goes back to about where that state became the lower. The energy that it still gains is added to the outward motion of the kicked atoms and their ligands. A trial ends once the leading atom has turned back, or has come clear, with whatever it carries, by 2.5 Å more than the covalent radii's sum and at least 4 Å, or by 0.8 Å less once it's over the whole slab and pulled by under 0.2 eV/Å. One that does neither in 1.6 ps or 700 steps, or that nears the slab's next image, counts as not leaving. One that is clear counts as leaving if it has energy to spare. That is its kinetic energy along the normal, less the binding that remains and the numerical drift of the total energy, of which a hot molecule, or one with atoms that weren't kicked, is charged only its rise's share. The binding comes from the slab and the fragment calculated apart, each neutral and as it stands. Kicks are tried until one that takes it off and one that doesn't lie within 6%. That assumes that a stronger kick never does less, which can fail where the atom runs into others or can take them with it.", "limits": "This is one site and one direction, and counts only the first flight. What leaves is taken to be neutral, and the electrons stay in their lowest state that was found. Their total spin is free to change, which a real flight may be too quick for, and would then cost more. There are no vibrations, which would spread the threshold, and no spin–orbit coupling, which would lower it for a heavy open-shell atom. It isn't the ion energy at which sputtering begins, since an ion passes on only part of its energy, and that has to be turned outwards.", "check_against_measurements": "Three thresholds in r²SCAN were checked against electron-beam damage. A threshold's largest part is the energy to free an atom, which was checked by 24 elements' cohesive energies, without zero-point or spin–orbit terms. In r²SCAN those are a mean of 0.36 eV (6%) off, and the differences between elements 0.51 eV (25%), of which 94% have the right sign. The three thresholds meet the marks that were set beforehand, and those differences miss theirs, of 20%. Neither check has a surface of this sort, so it's unchecked.", "slab": "Hf₂₈Cl₈H₂₂O₆₃, over 119 Å². The slab was cut from a glass that the learned potential PET-MAD-S 1.6 quenched from the melt, and that r²SCAN+rVV10 relaxed to zero stress. Its lower part is held, and carries three split water molecules. That potential placed the water, and annealed the slab, and r²SCAN+rVV10 then chose among several forms. Of the surface before its modification: This is one patch of 1.2 nm² of one glass, whose sites differ from each other and from other patches'. The modified layer is the lowest, in r²SCAN+rVV10 in our DFT code, of those that learned potentials proposed after 12,575 trial structures. A plasma leaves a layer that is less ordered, and often thicker. Its lattice is r²SCAN+rVV10's, from our DFT code. Its free atoms were relaxed in r²SCAN in VASP, to a largest force of 0.04 eV/Å.", "threshold_in_r²SCAN": {"no_threshold": "The search was stopped unfinished, for want of computing time. A kick of 2.11 eV took the Cl off, as ClH(OH₂)₂. The threshold may be much lower."}, "the_kicked_atoms": {"about": "In r²SCAN, before the kick. Bonds are judged by distance, up to 1.25 times the covalent radii's sum, but none is counted between a compound's cations, and only one for an H on a non-metal. Bader's charges scatter by about 0.1 e between like atoms.", "kicked_mass_Da": 35.5, "depth_of_the_Cl_under_the_highest_atom_Å": 1.83, "bonds_to_the_rest_Å": "none", "nearest_contact": "Cl–H, at 1.90 Å. With no bond by that rule, it may still be held by its charge or by hydrogen bonds.", "Bader_charges_e": {"the_kicked_Cl": -0.71}, "the_slab's_gap_on_these_k_points_eV": 4.44}, "frozen_removal_energy": {"about": "The energy to take the kicked atoms far away with every atom frozen, theirs and the slab's, as single points on the r²SCAN structure. The slab and the free atoms are each neutral, and each the lowest that a few starting spins led to. The other methods start from r²SCAN's electronic states, and only rVV10 has long-range dispersion. Nothing relaxes, so it's more than a desorption energy.", "eV": {"r²SCAN": 5.58, "r²SCAN+rVV10": 5.68, "PBEsol": 5.69, "RPBE": 5.2, "HSE06": 5.58}, "the_methods": "agree that it costs energy", "spread_eV": 0.49, "spread_%_of_r²SCAN's": 8.8, "moments_in_r²SCAN_μB": {"free Cl": 1, "the slab that is left": 1.0}}, "trials_in_r²SCAN": [{"kick_eV": 1.53, "outcome": "ClH(OH₂)₂ hadn't come clear when the time ran out, though any bonds to the slab were stretched far or broken", "after_fs": 1049, "steps_calculated": 701, "highest_rise_Å": 4.88, "drift_of_the_total_energy_%_of_the_kick": 34.7}, {"kick_eV": 1.797, "outcome": "HCl hadn't come clear when the time ran out, though any bonds to the slab were stretched far or broken", "after_fs": 901, "steps_calculated": 701, "highest_rise_Å": 7.12, "drift_of_the_total_energy_%_of_the_kick": 55.5}, {"kick_eV": 2.11, "outcome": "ClH(OH₂)₂ leaves", "after_fs": 538, "steps_calculated": 424, "highest_rise_Å": 7.67, "binding_that_remains_eV": 0.11, "spare_eV": 0.01, "drift_of_the_total_energy_%_of_the_kick": 33.3}, {"kick_eV": 2.614, "outcome": "ClH(OH₂)₂ leaves", "after_fs": 426, "steps_calculated": 351, "highest_rise_Å": 8.43, "binding_that_remains_eV": 0.11, "spare_eV": 0.23, "drift_of_the_total_energy_%_of_the_kick": 25.2}, {"kick_eV": 2.909, "outcome": "ClH(OH₂)₂ leaves", "after_fs": 391, "steps_calculated": 339, "highest_rise_Å": 8.75, "binding_that_remains_eV": 0.12, "spare_eV": 0.37, "drift_of_the_total_energy_%_of_the_kick": 23.8}, {"kick_eV": 3.069, "outcome": "ClH(OH₂)₂ leaves, and is so stretched that it may come apart", "after_fs": 386, "steps_calculated": 343, "highest_rise_Å": 9.06, "binding_that_remains_eV": 0.12, "spare_eV": 0.46, "drift_of_the_total_energy_%_of_the_kick": 23.6}, {"kick_eV": 3.238, "outcome": "ClH(OH₂)₂ leaves, and is so stretched that it may come apart", "after_fs": 370, "steps_calculated": 332, "highest_rise_Å": 9.01, "binding_that_remains_eV": 0.13, "spare_eV": 0.56, "drift_of_the_total_energy_%_of_the_kick": 22.3}, {"kick_eV": 3.609, "outcome": "ClH(OH₂)₂ leaves, and is so stretched that it may come apart", "after_fs": 339, "steps_calculated": 311, "highest_rise_Å": 9.11, "binding_that_remains_eV": 0.13, "spare_eV": 0.79, "drift_of_the_total_energy_%_of_the_kick": 20.3}, {"kick_eV": 4.186, "outcome": "ClH(OH₂)₂ leaves, and is so stretched that it may come apart", "after_fs": 325, "steps_calculated": 327, "highest_rise_Å": 9.67, "binding_that_remains_eV": 0.1, "spare_eV": 1.18, "drift_of_the_total_energy_%_of_the_kick": 18.4}, {"kick_eV": 4.865, "outcome": "HCl leaves", "after_fs": 233, "steps_calculated": 234, "highest_rise_Å": 8.85, "binding_that_remains_eV": 0.09, "spare_eV": 1.48, "drift_of_the_total_energy_%_of_the_kick": 12.7}, {"kick_eV": 8.109, "outcome": "HCl leaves", "after_fs": 94, "steps_calculated": 73, "highest_rise_Å": 5.6, "kinetic_energy_along_the_normal_eV": 5.99, "binding_that_remains_eV": 0.09, "spare_eV": 5.81, "drift_of_the_total_energy_%_of_the_kick": 1.3}], "the_slowest_flight_that_left": {"about": "In r²SCAN, after the kick of 2.11 eV. The rise, the kinetic energy and the pull are along the normal, for the centre of mass of the kicked atoms with any ligands that hung on them, less any that have broken away. Their moment is that within the PAW spheres, which hold only part of it.", "columns": ["fs", "rise_Å", "kinetic_energy_eV", "the_cell's_potential_energy_eV", "pull_back_eV_per_Å", "moment_μB"], "rows": [[16.3, 0.54, 1.79, 0.28, 0.89, 0.0], [32.8, 1.02, 1.38, 0.58, 0.75, 0.0], [52.3, 1.51, 1.03, 0.88, 0.63, 0.0], [74.8, 2.01, 0.75, 0.58, 0.0], [101.21, 2.51, 0.59, 1.28, 0.39, 0.0], [130.51, 3.01, 0.48, 1.2, -0.22, 0.0], [162.49, 3.52, 0.4, 1.32, -0.37, 0.0], [196.12, 4.01, 0.38, 1.4, -0.79, 0.0], [232.6, 4.51, 0.31, 0.84, 0.0], [270.95, 5.01, 0.32, 0.8, 0.0], [314.93, 5.51, 1.53, 0.49, 0.0], [358.91, 6.01, 0.21, 1.71, 1.03, 0.0], [402.71, 6.51, 0.25, 1.67, 1.41, 0.0], [454.34, 7.01, 0.1, 1.56, 1.14, 0.0], [513.35, 7.5, 0.12, 2.1, 2.24, 0.0]], "as_ClH(OH₂)₂_comes_clear": {"angle_from_the_normal_deg": 13, "kinetic_energy_of_its_sideways_motion_eV": 0.01, "kinetic_energy_of_its_rotation_and_vibration_eV": 0.41, "kinetic_energy_of_the_slab_eV": 0.11, "largest_move_of_an_atom_of_the_slab_Å": 0.62}}, "tests_of_the_method": {"The frozen removal energy in r²SCAN on a shifted 2×2 mesh": {"eV": 5.62, "difference_eV": 0.04, "difference_%": 0.7}}, "structure": {"about": "In Å, with atoms counted from 0.", "cell": [[11.045, 0.0, 0.0], [-0.301, 10.819, 0.0], [0.0, 0.0, 28.3]], "symbols": ["O", "O", "O", "Hf", "Hf", "O", "O", "O", "Hf", "O", "Hf", "Hf", "O", "O", "O", "O", "O", "Hf", "O", "Hf", "Hf", "O", "O", "O", "O", "O", "O", "Hf", "O", "O", "Hf", "O", "Hf", "Hf", "O", "Hf", "O", "O", "O", "Hf", "O", "H", "H", "O", "H", "H", "O", "H", "H", "O", "Hf", "O", "O", "O", "O", "O", "Hf", "Hf", "O", "O", "Hf", "O", "O", "Hf", "O", "O", "O", "O", "Hf", "O", "O", "O", "Hf", "Hf", "Hf", "O", "Hf", "O", "O", "O", "O", "Hf", "O", "O", "O", "O", "H", "H", "H", "H", "Cl", "H", "H", "Cl", "H", "H", "H", "H", "Cl", "Cl", "Hf", "O", "Hf", "O", "O", "O", "O", "Hf", "O", "O", "O", "H", "Cl", "H", "Cl", "H", "H", "Cl", "H", "Cl", "H"], "positions": [[4.261, 1.958, 4.916], [9.528, 8.735, 4.066], [10.165, 4.413, 4.75], [1.026, 4.792, 4.981], [-0.088, 9.996, 4.558], [4.146, 7.474, 2.655], [6.901, 8.256, 4.61], [1.971, 3.436, 3.627], [3.057, 7.979, 4.209], [5.046, 4.194, 6.951], [2.333, 1.742, 4.914], [5.618, 2.347, 6.356], [9.872, 0.572, 5.287], [7.57, 2.533, 5.751], [1.544, 9.102, 3.87], [0.983, 5.385, 6.872], [2.018, 6.307, 4.3], [8.725, 8.243, 5.782], [9.403, 6.454, 6.39], [8.717, 4.309, 6.109], [5.617, 9.168, 6.042], [10.53, 9.066, 6.431], [4.279, 2.08, 8.061], [5.564, 0.263, 6.567], [1.72, 0.124, 5.932], [3.958, 7.954, 6.117], [6.887, 7.56, 6.973], [8.797, 1.012, 6.78], [7.66, 9.826, 6.836], [9.74, 2.813, 7.216], [-0.152, 6.857, 7.828], [7.726, 4.499, 7.956], [0.732, 10.249, 7.7], [0.517, 3.438, 7.92], [1.548, 3.061, 6.13], [6.206, 5.764, 7.69], [1.466, 8.172, 7.661], [6.846, 1.814, 8.203], [5.192, 9.052, 8.168], [3.387, 7.977, 8.179], [6.962, 5.309, 5.578], [6.879, 6.044, 4.958], [6.892, 8.544, 3.691], [1.034, 0.885, 3.479], [0.503, 1.544, 3.021], [2.618, 3.776, 3.006], [4.565, 9.685, 4.312], [4.377, 10.627, 4.22], [3.936, 6.808, 2.0], [4.179, 6.161, 8.316], [4.055, 3.958, 8.821], [9.384, 8.088, 8.764], [9.953, 0.174, 8.241], [10.369, 5.062, 8.693], [5.802, 4.39, 9.603], [2.779, 10.205, 8.549], [5.225, 0.34, 8.646], [7.337, 8.718, 8.753], [0.979, 1.474, 8.346], [3.867, 2.844, 10.715], [7.426, 3.202, 9.597], [-0.027, 3.095, 10.204], [0.437, 6.924, 9.975], [6.471, 6.989, 14.429], [6.738, 6.888, 9.432], [0.421, 9.868, 9.688], [4.385, 0.237, 10.542], [6.668, 10.459, 9.584], [2.266, 10.148, 10.59], [2.085, 3.971, 9.154], [7.943, 8.674, 10.837], [2.993, 8.198, 10.258], [10.072, 8.591, 10.666], [7.548, 6.617, 11.264], [4.812, 1.595, 11.981], [1.093, 4.988, 11.654], [1.914, 3.167, 11.074], [9.538, 6.817, 11.576], [3.503, 5.57, 10.945], [3.063, 10.543, 12.832], [0.929, 8.719, 11.877], [1.983, 6.8, 11.355], [0.176, 5.553, 15.372], [4.917, 5.498, 14.567], [5.933, 7.44, 12.396], [-0.465, 7.839, 15.903], [4.406, 5.896, 10.83], [5.701, 8.363, 12.197], [3.677, 9.89, 13.224], [2.275, 10.579, 13.495], [2.726, 2.79, 13.416], [3.998, 5.721, 14.289], [0.106, 8.545, 15.455], [4.945, 8.693, 15.163], [0.82, 9.062, 12.815], [-1.379, 8.025, 15.589], [5.094, 4.539, 14.435], [-0.194, 6.79, 15.634], [7.554, 6.072, 16.311], [2.433, 6.962, 13.774], [10.718, 1.045, 9.955], [8.307, 4.772, 10.66], [10.327, 5.071, 10.696], [8.808, 1.751, 10.254], [6.473, 1.989, 11.06], [7.352, 5.649, 13.14], [8.408, 1.19, 13.195], [7.889, 0.232, 11.275], [1.561, 1.129, 11.042], [9.577, 10.5, 11.292], [5.881, 10.621, 12.493], [9.14, 1.844, 13.228], [12.058, -0.664, 14.48], [8.031, 4.96, 13.328], [5.82, 2.45, 14.162], [7.652, 1.637, 13.646], [-0.423, 5.015, 14.805], [9.841, 3.87, 13.164], [6.054, 10.431, 13.43], [8.225, 8.672, 14.119], [1.004, 5.622, 14.86]], "held_atoms": [0, 1, 2, 3, 4, 5, 6, 7, 8, 9, 10, 11, 12, 13, 14, 15, 16, 17, 18, 19, 20, 21, 22, 23, 24, 25, 26, 27, 28, 29, 30, 31, 32, 33, 34, 35, 36, 37, 38, 39, 40, 41, 42, 43, 44, 45, 46, 47, 48], "kicked_atoms": [112], "direction_of_the_kick": [0, 0, 1], "moves_of_over_0.2_Å_by_the_end_of_the_trial_at_2.11_eV": {"O 82": [-0.75, 1.5, 2.7], "O 83": [-0.12, 0.16, -0.04], "O 85": [0.94, 0.5, 4.22], "H 88": [-0.01, 0.15, 0.27], "H 89": [0.24, 0.57, 0.02], "H 91": [-0.12, 0.18, -0.03], "H 92": [1.73, -0.21, 5.94], "Cl 93": [-0.1, 0.18, -0.06], "H 95": [1.11, 0.73, 4.98], "H 96": [-0.14, 0.17, -0.05], "H 97": [0.31, 0.89, 3.86], "Cl 98": [-0.27, 0.17, 0.07], "Cl 99": [-0.19, 0.1, 0.04], "H 111": [-0.07, 0.23, -0.18], "Cl 112": [1.95, -2.06, 7.67], "H 116": [-0.42, 2.67, 2.6], "H 120": [-1.77, 0.53, 2.95]}}, "notes_on_the_results": {"doubts": ["The Cl is an ion on the surface, by its Bader charge, and what leaves is taken to be neutral. Unless a proton moves, much of the threshold is the cost of moving an electron."]}, "run_times": ["r²SCAN relaxation in VASP (121 atoms): 628 s on 32 vCPUs (AMD EPYC).", "single point in VASP (r²SCAN), 13 runs (113 to 121 atoms): 66 to 793 s each on 32 vCPUs (AMD EPYC, Intel Xeon).", "single points of a free atom or molecule in VASP, in several spin states (r²SCAN), 10 runs (1 to 8 atoms): 31 to 605 s each on 16 vCPUs (AMD EPYC, Intel Xeon).", "a leg of a r²SCAN trajectory in VASP, 40 runs (121 atoms): 145 to 4,700 s each on 32 vCPUs (AMD EPYC, Intel Xeon).", "single points in VASP (r²SCAN, r²SCAN+rVV10, PBEsol, RPBE), 2 runs (120 to 121 atoms): 314 to 410 s each on 32 vCPUs (Intel Xeon).", "single points of a free atom or molecule in VASP, in several spin states (r²SCAN, r²SCAN+rVV10, PBEsol, RPBE) (1 atoms): 41 s on 16 vCPUs (AMD EPYC).", "r²SCAN single point in VASP, with Bader's charges by critic2 (121 atoms): 128 s on 32 vCPUs (AMD EPYC).", "single points in VASP (r²SCAN, HSE06), 2 runs (120 to 121 atoms): 934 to 2,040 s each on 32 vCPUs (Intel Xeon).", "single points of a free atom or molecule in VASP, in several spin states (r²SCAN, HSE06) (1 atoms): 42 s on 16 vCPUs (Intel Xeon)."]}